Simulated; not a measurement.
{"formula": "La7Fe4C9", "space_group": "C2/m", "property": "magnetic moments under pressure", "method": {"name": "r²SCAN, from cells of slightly less and more volume with the shape and atoms relaxed, at 0 K", "program": "dft", "known_error": "In our tests of r²SCAN on three strongly magnetic metals, the net moment's fall with pressure was within 12% of the measured one in two of them, but three times too small in YFe₂, and in 29 crystals whose d ln m/d ln V was 1 or more, another meta-GGA found no magnetic order in half, and typically differed by a factor of two in the rest."}, "notes": ["The remaining notes are on the crystal's structure and ground state.", "r²SCAN can give a metal moments that are too large, or that the real one lacks, and can choose the wrong order."], "structure": {"cell": {"a": 11.75, "b": 5.408, "c": 11.55, "beta": 111.55}, "sites": [["La", "2a", 0, 0, 0], ["La", "4i", 0.1376, 0, 0.3169], ["La", "4i", 0.1475, 0, 0.6175], ["La", "4i", 0.3645, 0, 0.1499], ["Fe", "4i", 0.3706, 0, 0.8564], ["Fe", "4i", 0.4419, 0, 0.5712], ["C", "2b", 0, 0.5, 0], ["C", "4i", 0.1003, 0, 0.8325], ["C", "4i", 0.2203, 0, 0.862], ["C", "4i", 0.3913, 0, 0.3929], ["C", "4i", 0.395, 0, 0.709]], "relaxed_in": "r²SCAN", "starting_structure": "a guess, made by putting other elements into another crystal's structure, and relaxing or resizing it with learned potentials"}, "values": {"log_moment_slope_with_log_volume": 3.56, "hydrostatic_bulk_modulus_GPa": 92.1}, "ground_state": {"method": "r²SCAN", "program": "dft", "energy_above_hull_meV_per_atom": 0, "magnetic_order": "antiferromagnetic"}, "notes_on_the_results": {"notes": ["With 2% less and more volume (steps of 0.02 in ln V), and the shape and atoms relaxed, in the same magnetic order, the pressure changes by +1.92 and −1.76 GPa, which is a bulk modulus of 92.1 GPa. Each 1% of volume changes a by 0.25%, b by 0.33% and c by 0.34%, and the angles too.", "The integral of the spin density's size, which is 0.38 μB per atom, changes by −7.20% when squeezed and by +7.05% when stretched, so d ln m/d ln V is 3.56."]}, "run_times": {"this_property": ["r²SCAN relaxation in a fixed cell, 7 runs (20 atoms, 288 k-points, spin-polarised): from 3.1 min (5 steps) to 8.0 min (4 steps) on 16 vCPUs, summing to 40 min."]}}